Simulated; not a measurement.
{"formula": "CuMoTeO6", "space_group": "P2_12_12", "property": "effective masses", "method": {"name": "r²SCAN+rVV10 without spin–orbit coupling or phonons, as the bare bands' conductivity masses, averaged over each edge's carriers at 300 K", "program": "The DFT code and BoltzTraP2 26.3.1", "known_error": "We have no test on magnets or on bands as narrow as its electrons' and holes', whose masses depend strongly on the functional, and whose real carriers often hop as small polarons."}, "notes": ["The layers lie in the ab plane.", "A carrier's mass is the harmonic mean over directions.", "The distance to the next band is the least at one k-point, among the states within 0.1 eV of the edge.", "A density-of-states mass is that of one band with both spins which would hold as many carriers.", "The moments are held in their order, which a real crystal may have lost at 300 K. Another order, even of nearly the same energy, can halve or double a heavy mass.", "Coordinates of k are in the reciprocal axes of the conventional cell.", "The remaining notes are on the crystal's structure and ground state.", "r²SCAN binds monovalent Cu in oxides too weakly against divalent Cu and the metal, by about 0.1 eV for each Cu atom in our test against measurement. So it makes Cu₂O unstable against CuO and Cu, though the real one is stable.", "Without a U, the gap in r²SCAN+rVV10 of a compound with moments on an open d shell can be several times too narrow.", "r²SCAN+rVV10 can choose the wrong magnetic order, or give one to a crystal that really has none."], "caution": "Some of these results are doubtful; see the notes after them.", "values": {"electron_mass_mₑ": 5.6, "electron_masses_by_direction_mₑ": {"along a": 2.9, "along c": 9.2, "along b": 12}, "electron_mass_within_layers_mₑ": 4.7, "electron_density_of_states_mass_mₑ": 7.2, "effective_density_of_conduction_states_at_300_K_per_cm3": 4.9e+20, "conduction_bottom_at": "near k = (0.38, 0.19, 0)", "distance_to_the_next_conduction_band_of_its_spin_eV": 0.0, "distance_to_the_conduction_bottom_of_the_other_spin_eV": 1.14, "hole_mass_mₑ": 5.2, "hole_masses_by_direction_mₑ": {"along b": 2.5, "along a": 7.0, "along c": 30}, "hole_mass_within_layers_mₑ": 3.7, "hole_density_of_states_mass_mₑ": 3.2, "effective_density_of_valence_states_at_300_K_per_cm3": 1.5e+20, "valence_top_at": "Γ", "distance_to_the_next_valence_band_of_its_spin_eV": 0.1, "distance_to_the_valence_top_of_the_other_spin_eV": 0.48}, "structure": {"cell": {"a": 4.898, "b": 5.393, "c": 8.705}, "sites": [["Cu", "2a", 0, 0, 0.0295], ["Mo", "2b", 0, 0.5, 0.6969], ["Te", "2b", 0, 0.5, 0.2479], ["O", "4c", 0.1412, 0.2858, 0.5762], ["O", "4c", 0.2147, 0.1632, 0.2017], ["O", "4c", 0.2502, 0.1563, 0.8874]], "relaxed_in": "r²SCAN+rVV10", "starting_structure": "a calculated one from the Open Quantum Materials Database"}, "ground_state": {"method": "r²SCAN+rVV10", "program": "dft", "energy_above_hull_meV_per_atom": 25, "magnetic_order": "ferromagnetic", "kind_of_order_is_decided_in_this_method": false}, "notes_on_the_results": {"notes": ["HSE06 puts the conduction bottom at zone-boundary point k = (0.5, 0, 0), so the electrons' masses may differ from these.", "The gap of these bands, 0.97 eV, is well under HSE06's, 3.51, but HSE06 can overstate the gaps of such compounds, so either may be the nearer.", "The remaining notes are on the crystal's structure and ground state.", "The magnetic order is undecided, since the lowest states are too close to rank with confidence."]}, "run_times": {"this_property": ["r²SCAN+rVV10 single point with band energies, 7 runs (18 atoms, 200 k-points, spin-polarised): from 23 s (bands at 1 k-point) to 65 s (bands at 271 k-points) on 16 vCPUs (AMD EPYC), summing to 5.4 min.", "BoltzTraP2, band interpolation and Boltzmann transport (18 atoms, 5 bands, 592 irreducible k-points): 21 s on 4 vCPUs (AMD EPYC).", "Together these used 88 vCPU-minutes."]}}